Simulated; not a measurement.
{"formula": "YBi3Se6", "space_group": "P2_1/m", "property": "band gap", "method": {"name": "HSE06, without phonons or spin–orbit coupling, but for the values that name the coupling", "program": "dft", "known_error": "In our tests on 56 compounds of Tl, Pb or Bi, HSE06 without spin–orbit coupling missed the measured gap by 0.5 eV on average, and was usually too wide."}, "notes": ["HSE06's band edges were sought on its k-mesh, at points where the ground state's bands lie at or near their edges, and where its own levels pointed to a narrower gap. So a place that symmetry doesn't fix is usually taken from those bands, and is only rough.", "The change that spin–orbit coupling makes to the gap is from HSE06 made self-consistent with it.", "HSE06's band edges weren't searched for again with the coupling, so its gap with that may really be narrower.", "The gap with the coupling is the one to compare with measurement.", "In our tests on 16 gaps under 4 eV, HSE06 with the coupling was 0.2 eV narrower than measured on average, and it can be 1 eV narrower in an ionic crystal.", "Coordinates of k are in the reciprocal axes of the conventional cell."], "caution": "The crystal's structure or ground state is in some doubt; see the notes after the results.", "structure": {"cell": {"a": 12.107, "b": 4.078, "c": 11.996, "beta": 107.11}, "sites": [["Y", "2e", 0.187, 0.25, 0.0378], ["Bi", "2e", 0.337, 0.25, 0.4323], ["Bi", "2e", 0.5937, 0.25, 0.1497], ["Bi", "2e", 0.9767, 0.25, 0.6933], ["Se", "2e", 0.1198, 0.25, 0.4736], ["Se", "2e", 0.2459, 0.25, 0.8067], ["Se", "2e", 0.5828, 0.25, 0.404], ["Se", "2e", 0.6165, 0.25, 0.9263], ["Se", "2e", 0.7799, 0.25, 0.7656], ["Se", "2e", 0.9641, 0.25, 0.1033]], "relaxed_in": "r²SCAN+rVV10", "starting_structure": "a calculated one from the Alexandria database"}, "values": {"band_gap_eV": 1.4, "gap_type": "indirect", "valence_top_at": "zone-boundary point k = (0, 0, 0.5)", "conduction_bottom_at": "zone-boundary point k = (0.5, 0, 0)", "least_direct_gap_eV": 1.52, "least_direct_gap_at": "near k = (0.03, 0, −0.42)", "band_gap_with_spin_orbit_eV": 0.69, "least_direct_gap_with_spin_orbit_eV": 0.95}, "ground_state": {"method": "r²SCAN+rVV10", "program": "dft", "energy_above_hull_meV_per_atom": 23, "band_gap_eV": 1.13, "band_gap_with_spin_orbit_eV": 0.47, "magnetic_order": "none"}, "notes_on_the_results": {"notes": ["The remaining notes are on the crystal's structure and ground state.", "The ground state's band edges weren't searched for again with spin–orbit coupling, so its gap with that may be too wide."]}, "run_times": {"this_property": ["HSE06 single point with band energies (20 atoms, 36 k-points, bands at 9 k-points): 41 s on 32 vCPUs (AMD EPYC).", "HSE06 single point with band energies (20 atoms, 8 k-points, bands at 3 k-points): 21 s on 16 vCPUs (AMD EPYC).", "HSE06+SOC single point with band energies (20 atoms, 8 k-points, bands at 3 k-points): 2.0 min on 32 vCPUs (AMD EPYC).", "Together these used 91 vCPU-minutes."]}}